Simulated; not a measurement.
{"formula": "CuSnIrS4", "space_group": "Imma", "property": "large polarons", "method": {"name": "r²SCAN, by Fröhlich's model and Feynman's solution of it, from the band masses, the Born charges and the vibrations at Γ", "program": "dft", "known_error": "In our tests on six simple semiconductors and halides, the electrons' coupling lay within 20% of the value that follows from measurements in five (listed by Devreese, arXiv:cond-mat/0004497) and was half of it in CuCl (whose measured phonon we took from memory), and holes, edges of d or f bands and compounds of Pb, Bi or Po weren't tested."}, "notes": ["Spin–orbit coupling is left out. Where an edge is made of the levels of Sn or Ir, other than s levels, it can change that carrier's mass severalfold, and the other values change with the mass.", "Masses are in electron masses, at the polar phonons' energy from each band edge, and α is the Fröhlich coupling. The model leaves out short-range forces, which can trap a carrier whatever its α.", "Here k is in the reciprocal vectors of the cell that is given.", "The remaining notes are on the crystal's structure and ground state.", "r²SCAN puts Cu's and Ag's filled d levels too high, so such a compound's gap is typically 0.6 to 1.1 eV too narrow, and can close."], "caution": "Some of these results are doubtful; see the notes after them.", "values": {"electron_frohlich_coupling": 0.331, "electron_polaron_binding_meV": 7.9, "electron_polaron_mass_m_e": 0.49, "hole_frohlich_coupling": 0.49, "hole_polaron_binding_meV": 12, "hole_polaron_mass_m_e": 0.75, "mean_longitudinal_polar_phonon_meV": 24}, "structure": {"cell": {"a": 7.199, "b": 7.225, "c": 10.12}, "sites": [["Cu", "4e", 0, 0.25, 0.6223], ["Sn", "4c", 0.25, 0.25, 0.25], ["Ir", "4a", 0, 0, 0], ["S", "8h", 0, 0.0011, 0.7647], ["S", "8i", 0.2207, 0.25, 0.0003]], "relaxed_in": "r²SCAN", "starting_structure": "a calculated one from the Alexandria database"}, "ground_state": {"method": "r²SCAN", "program": "dft", "energy_above_hull_meV_per_atom": 0, "magnetic_order": "none"}, "notes_on_the_results": {"notes": ["ε∞ is 10.09 and ε₀ is 12.7, and 1/ε∞ − 1/ε₀, as a mean over directions, is 0.0201. The longitudinal polar modes that screen most lie between 11 and 43 meV. One mean stands for them only roughly.", "Electrons, at Γ: the conductivity mass is 0.46, and α uses ⟨√m⟩² = 0.46. Summed over the polar modes, α is 0.33, and with a mean phonon of 24 meV the length √(ħ/2mω) is 18.6 Å. The polaron is bound by 7.9 meV, and its mass is 0.49.", "Holes, at a point near k = (0, 0, 0.29): the conductivity mass is 0.67, and α uses ⟨√m⟩² = 0.86. Summed over the polar modes, α is 0.49, and with a mean phonon of 24 meV the length √(ħ/2mω) is 13.7 Å. The polaron is bound by 11.7 meV, and its mass is 0.75. With the band's anisotropy, the coupling is taken to add to the polaron's mass as α = 0.59 would in a round band. By direction and band, the masses run from about 0.31 to 2.8 or more, so one mass stands for them only roughly.", "With so narrow a calculated gap, ε∞ and a light band's mass can be far off, and the polarons' values with them."]}, "run_times": {"this_property": ["r²SCAN DFPT Γ-point phonons, permittivity and Born charges with their ground state (14 atoms, 108 k-points, further k-points of its own for the field's response): 59 s on 16 vCPUs (AMD EPYC).", "r²SCAN single point with band energies, 2 runs (14 atoms, 108 k-points): 11 s (bands at 56 k-points) and 21 s (bands at 106 k-points) on 16 vCPUs (Intel Xeon).", "r²SCAN single point with band energies, 2 runs (14 atoms, 108 k-points): 21 s (bands at 8 k-points) and 26 s (bands at 1 k-point) on 4 vCPUs (Intel Xeon).", "Together these used 27 vCPU-minutes."]}}